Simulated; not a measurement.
{"what": "Modifying a surface, as before an etch: O replaced by 2 Br, on bare amorphous InGaZnO₄", "coverage": "7 exchanges in the cell, which is 6.0 per nm²", "series": "The coverage changes, through 1, 2, 4 and 7 in the cell.", "method": "Plane-wave PAW DFT in our DFT code, with a smooth cutoff centred on 570 eV, a Γ-centred 2×2 mesh, a dipole correction, and Gaussian smearing of 0.02 eV, extrapolated to zero. Slabs and gases were relaxed in r²SCAN+rVV10. RPBE, rev-vdW-DF2 and HSE06 are single points on the r²SCAN+rVV10 structures and lattice, and of those only rev-vdW-DF2 has dispersion. The cell keeps the untreated lattice, so a modified layer can be strained. Energies have no zero-point, thermal or spin–orbit terms, and none is a barrier. Each slab's energy had a search for lower electronic states, spin-polarised ones included (a lighter one in HSE06). Each gas is the lowest of a few shapes, in each functional's own lowest spin, which needn't be the measured ground state.", "starting_surface": "Ga₁₂In₁₂Zn₁₂H₆O₅₁, over 116.4 Å². The slab was cut from a glass that the learned potential PET-MAD-S 1.6 quenched from the melt, and that r²SCAN+rVV10 relaxed to zero stress. Its lower part is held, and carries three split water molecules. That potential placed the water, and annealed the slab, and r²SCAN+rVV10 then chose among several forms. This is one patch of 1.2 nm² of one glass, whose sites differ from each other and from other patches'.", "search": "Basin hopping with short anneals, on the learned potentials PET-MAD-XS and PET-MAD-S (1.6), which have no spin, tried 13,877 structures, with the added atoms on the surface, in its bonds and beneath it. From the lowest, 200 more were tried on another learned potential. The lowest structures with other added elements were also tried here, first on a learned potential. The surface's own atoms could move, but none was added or lost beyond the exchange, which fixes only the net composition. A structure didn't count if a molecule had come off, if two like added atoms had bonded, if one lay among the held atoms, or if it stood over 6 Å above the starting top. DFT calculated 20 of them and relaxed 15, with PET-MAD-S choosing the optimiser's steps. The lowest in this cell needn't be the real surface's form, nor one that it can reach.", "known_errors": "This surface's values haven't been checked against measurements. On elemental metals, r²SCAN+rVV10 overbound 14 measured adatoms by a mean 12% of their bonds (0.41 eV), and RPBE erred by 5%. Against nine measured enthalpies of reactions among main-group gases, the bare electronic energies were off by a mean 2% (0.16 eV) in r²SCAN+rVV10, 8% in RPBE, 5% in rev-vdW-DF2 and 2% in HSE06. Against four of tungsten's fluorides, which also lack spin–orbit coupling, r²SCAN+rVV10 overbound by a mean 7% (0.9 eV). Removal energies haven't been checked against measurements, and aren't etch rates. They can jump by several eV between coverages, with how well the hole heals. Of about 1,600 whose remaining atoms another calculation also reached, a fifth were over 10% lower with the rest in its lowest known form. RPBE's removal energies can be far below the others'. In one test each on Si, TiN and HfO₂, relaxing the slabs in RPBE at its own volume raised them by 1, 5 and 19% (up to 0.65 eV), which closed under a fifth of that difference. A second search, twice as hard and from another seed, ended over 0.05 eV a cell above or below the first in 3 of 78 plain overlayers, and in 33 of 76 rebuilt layers. Those 33 differed by a median 3% of the mean reaction energy (0.04 eV), and four by over 10%. On the same structures and one k-point, VASP differed from our DFT code by a mean 0.7% in both 173 reaction energies (0.01 eV) and 100 removal energies (0.03 eV). Lower structures can still have been missed. A rebuilt layer's shift of levels depends on the structure that its search ended in, which all the methods share. In 76 such layers a second search moved it by a mean 22% (0.24 eV) in r²SCAN+rVV10, and by up to 2 eV, with a change of sign. It moved 78 plain overlayers' shifts by a mean 4%, and seven of those by 0.05 to 0.5 eV.", "lowest_structure_in_r²SCAN+rVV10": "Back bonds broken in the cell, besides those of the atoms that were exchanged: 3. Added atoms that lie beneath a neighbour: 4. Atoms other than H, N, O, S and halogens that lie over 1.2 Å from the starting places that they best match: 2 Ga (up to 7.5 Å; 2 lifted by over 1.5 Å, and at most 4.0), 1 In (up to 6.4 Å; 1 lifted by over 1.5 Å, and at most 2.9) and 3 Zn (up to 4.7 Å; 2 lifted by over 1.5 Å, and at most 2.7). New bonds among the surface's own atoms: 2 Zn–O and 2 Ga–O.", "reaction_energies_eV (negative is downhill)": [{"reaction": "O(surface) + 2 HBr(g) → 2 Br(surface) + H₂O(g)", "mean_from_the_starting_surface": {"r²SCAN+rVV10": -2.3, "RPBE": -1.75, "rev-vdW-DF2": -2.14, "HSE06": -2.11}, "methods_on_its_sign": "they agree", "mean_from_4_to_7_in_the_cell": {"r²SCAN+rVV10": -1.52, "RPBE": -1.74, "rev-vdW-DF2": -1.61, "HSE06": -1.71}}, {"reaction": "O(surface) + Br₂(g) → 2 Br(surface) + 1/2 O₂(g)", "mean_from_the_starting_surface": {"r²SCAN+rVV10": -0.86, "RPBE": -0.34, "rev-vdW-DF2": -0.6, "HSE06": -0.58}, "methods_on_its_sign": "they agree"}], "taking_off_an_atom": {"about": "The energy to take one atom of the surface into the gas, alone or with ligands from within 5 Å. PET-MAD-S ranked up to 12 unlike atoms that have enough within that reach, mostly with only their own and the nearest others, and DFT relaxed what the easiest of those left behind. That had no further search, so each value is an upper bound on its reaction's energy in this cell. A lone atom was taken from a modified site. Bonds and moves are net changes, since a like atom can drop into the hole. Only these products were tried.", "from_this_surface": [{"leaves_as": "InBr₃(g)", "its_unpaired_electrons_in_r²SCAN+rVV10": 0, "energy_eV": {"r²SCAN+rVV10": 3.49, "RPBE": 1.27, "rev-vdW-DF2": 2.93, "HSE06": 2.39}, "methods_on_the_sign": "they agree", "bonds_cut": {"In–O": 1, "Ga–Br": 1}, "its_ligands": "It had 3 of its 3 ligands already.", "atoms_tried": 1, "largest_move_of_the_rest_Å": 0.55}, {"leaves_as": "GaBr₃(g)", "its_unpaired_electrons_in_r²SCAN+rVV10": 0, "energy_eV": {"r²SCAN+rVV10": 2.74, "RPBE": 1.29, "rev-vdW-DF2": 2.31, "HSE06": 2.11}, "methods_on_the_sign": "they agree", "bonds_cut": {"Ga–O": 1, "Zn–Br": 2}, "net_bonds_gained_by_the_rest": {"Zn–O": 1}, "its_ligands": "It had 3 of its 3 ligands already.", "atoms_tried": 2, "largest_move_of_the_rest_Å": 1.16}, {"leaves_as": "ZnBr₂(g)", "its_unpaired_electrons_in_r²SCAN+rVV10": 0, "energy_eV": {"r²SCAN+rVV10": 2.92, "RPBE": 1.08, "rev-vdW-DF2": 2.47, "HSE06": 1.93}, "methods_on_the_sign": "they agree", "bonds_cut": {"Zn–O": 2, "Zn–Br": 1, "Ga–Br": 1}, "net_bonds_gained_by_the_rest": {"Zn–O": 1, "In–O": 1, "Ga–Br": 1}, "its_ligands": "It had 2 of its 2 ligands already.", "atoms_tried": 2, "largest_move_of_the_rest_Å": 1.29}]}, "the_modified_layer": {"about": "All in r²SCAN+rVV10, as means over each group. For the surface's own atoms, two numbers are the values before and after the modification. Bonds are judged by distance. A back bond joins two of the starting surface's atoms, other than H and terminal groups, and counts as broken once it's 25% longer or another atom has gone into it. ICOHP (more negative for a stronger covalent bond, and not a bond energy) and the bond order ICOBI come from our DFT code's own, still provisional projection, and compare only between bonds of the same elements. Bader's charges are left out where their basins are in doubt. Löwdin's depend on the projection, and show only trends.", "added_atoms": [{"atoms": "4 Br, bonded to 1 Ga", "height_over_those_Å": 1.46, "Bader_charge_e": -0.5, "Löwdin_charge_e": -0.16, "Br–Ga": {"length_Å": 2.265, "ICOHP_eV": -6.91, "ICOBI": 0.98}}, {"atoms": "3 Br, bonded to 1 In", "height_over_those_Å": 1.2, "Bader_charge_e": -0.49, "Löwdin_charge_e": -0.2, "Br–In": {"length_Å": 2.466, "ICOHP_eV": -5.59, "ICOBI": 0.9}}, {"atoms": "2 Br, bonded to 1 Ga and 1 In, with at least one of those over 0.6 Å above it", "height_over_those_Å": -0.02, "Bader_charge_e": -0.55, "Löwdin_charge_e": -0.11, "Br–In": {"length_Å": 2.803, "ICOHP_eV": -2.68, "ICOBI": 0.39}, "Br–Ga": {"length_Å": 2.39, "ICOHP_eV": -5.22, "ICOBI": 0.69}}, {"atoms": "2 Br, bonded to 1 Ga and 1 Zn", "height_over_those_Å": 1.11, "Bader_charge_e": -0.49, "Löwdin_charge_e": -0.23, "Br–Zn": {"length_Å": 2.562, "ICOHP_eV": -1.16, "ICOBI": 0.21}, "Br–Ga": {"length_Å": 2.38, "ICOHP_eV": -5.32, "ICOBI": 0.74}}, {"atoms": "1 Br, bonded to 2 Zn, with at least one of those over 0.6 Å above it", "height_over_those_Å": 0.32, "Bader_charge_e": -0.52, "Löwdin_charge_e": -0.47, "Br–Zn": {"length_Å": 2.398, "range_Å": [2.36, 2.43], "ICOHP_eV": -1.83, "ICOBI": 0.3}}, {"atoms": "1 Br, bonded to 1 Ga and 1 Zn, with at least one of those over 0.6 Å above it", "height_over_those_Å": 0.72, "Bader_charge_e": -0.47, "Löwdin_charge_e": -0.18, "Br–Ga": {"length_Å": 2.339, "ICOHP_eV": -6.0, "ICOBI": 0.81}, "Br–Zn": {"length_Å": 2.53, "ICOHP_eV": -1.24, "ICOBI": 0.21}}, {"atoms": "1 Br, bonded to 2 Zn", "height_over_those_Å": 1.08, "Bader_charge_e": -0.53, "Löwdin_charge_e": -0.48, "Br–Zn": {"length_Å": 2.436, "range_Å": [2.36, 2.51], "ICOHP_eV": -1.63, "ICOBI": 0.27}}], "lowest_and_highest_added_atom_over_the_starting_top_Å": [-2.33, 4.31], "mean_distance_to_the_nearest_like_added_atom_Å": {"Br": 3.72}, "the_surface's_atoms": [{"atoms": "4 Ga, bonded to 1 Br of the added atoms", "rise_Å": 0.08, "Bader_charge_e": [1.93, 1.81], "change_of_Löwdin_charge_e": -0.2, "back_bonds_an_atom": {"before": 4.0, "kept": 2.8, "lost_in_the_exchange": 1.2, "new": {"O": 0.2}}, "kept_back_bonds": {"to": "O", "length_Å": [1.862, 1.859], "ICOHP_eV": [-5.98, -5.94], "ICOBI": [0.631, 0.632]}}, {"atoms": "1 lifted Ga, bonded to 2 Br of the added atoms", "rise_Å": 1.6, "Bader_charge_e": [1.89, 1.71], "change_of_Löwdin_charge_e": -0.34, "back_bonds_an_atom": {"before": 4.0, "kept": 1.0, "broken": 1.0, "lost_in_the_exchange": 2.0, "new": {"O": 1.0}}, "kept_back_bonds": {"to": "O", "length_Å": [1.775, 1.827], "ICOHP_eV": [-7.53, -6.4], "ICOBI": [0.883, 0.687]}}, {"atoms": "1 lifted Ga, bonded to 3 Br of the added atoms", "rise_Å": 4.04, "Bader_charge_e": [1.92, 1.55], "change_of_Löwdin_charge_e": -0.56, "back_bonds_an_atom": {"before": 4.0, "kept": 1.0, "lost_in_the_exchange": 3.0}, "kept_back_bonds": {"to": "O", "length_Å": [1.893, 1.838], "ICOHP_eV": [-5.38, -5.83], "ICOBI": [0.559, 0.627]}}, {"atoms": "2 In, bonded to 1 Br of the added atoms", "rise_Å": 0.03, "Bader_charge_e": [1.92, 1.84], "change_of_Löwdin_charge_e": -0.12, "back_bonds_an_atom": {"before": 4.5, "kept": 3.5, "lost_in_the_exchange": 1.0}, "kept_back_bonds": {"to": "O", "length_Å": [2.13, 2.114], "ICOHP_eV": [-4.15, -4.26], "ICOBI": [0.503, 0.515]}}, {"atoms": "1 lifted In, bonded to 3 Br of the added atoms", "rise_Å": 2.86, "Bader_charge_e": [1.84, 1.57], "change_of_Löwdin_charge_e": -0.49, "back_bonds_an_atom": {"before": 4.0, "kept": 1.0, "lost_in_the_exchange": 3.0}, "kept_back_bonds": {"to": "O", "length_Å": [2.001, 2.05], "ICOHP_eV": [-5.23, -4.52], "ICOBI": [0.713, 0.563]}}, {"atoms": "2 Zn, bonded to 1 Br of the added atoms", "rise_Å": 0.44, "Bader_charge_e": [1.3, 1.28], "change_of_Löwdin_charge_e": -0.02, "back_bonds_an_atom": {"before": 3.0, "kept": 2.0, "broken": 0.5, "lost_in_the_exchange": 0.5, "new": {"O": 1.0}}, "kept_back_bonds": {"to": "O", "length_Å": [1.905, 1.967], "ICOHP_eV": [-2.07, -1.68], "ICOBI": [0.277, 0.212]}}, {"atoms": "1 lifted Zn, bonded to 2 Br of the added atoms", "rise_Å": 1.68, "Bader_charge_e": [1.28, 1.21], "change_of_Löwdin_charge_e": -0.05, "back_bonds_an_atom": {"before": 3.0, "kept": 2.0, "lost_in_the_exchange": 1.0}, "kept_back_bonds": {"to": "O", "length_Å": [1.825, 1.937], "ICOHP_eV": [-2.79, -1.81], "ICOBI": [0.376, 0.241]}}, {"atoms": "1 lifted Zn, bonded to 3 Br of the added atoms", "rise_Å": 2.72, "Bader_charge_e": [1.28, 1.13], "change_of_Löwdin_charge_e": -0.11, "back_bonds_an_atom": {"before": 4.0, "kept": 1.0, "broken": 1.0, "lost_in_the_exchange": 2.0}, "kept_back_bonds": {"to": "O", "length_Å": [1.905, 1.922], "ICOHP_eV": [-2.52, -1.96], "ICOBI": [0.334, 0.276]}}], "broken_back_bonds_in_the_cell": 3}, "levels_eV": {"about": "The edges are the highest filled and lowest empty levels on the mesh, from the vacuum over the top face. The whole slab's are often states of its untreated back, so the upper half's take only levels with a third or more of their weight above about the starting slab's middle, and can jump by 1 eV or more as a level crosses that share. They are a thin slab's, which may be surface states, and aren't the bulk's ionisation energy or electron affinity.", "edges": {"r²SCAN+rVV10": {"before": {"whole_slab": [-7.22, -5.3], "upper_half": [-7.22, -5.3]}, "after": {"whole_slab": [-7.51, -5.75], "upper_half": [-7.51, -4.42]}}, "HSE06": {"before": {"whole_slab": [-8.01, -4.99], "upper_half": [-8.01, -4.99]}, "after": {"whole_slab": [-8.04, -5.49], "upper_half": [-8.04, -4.18]}}}, "rise_of_the_vacuum_level_over_the_held_atoms'_potential": {"r²SCAN+rVV10": 0.63, "RPBE": 0.65, "rev-vdW-DF2": 0.51, "HSE06": 0.66}}, "other_structures": {"others_that_r²SCAN+rVV10_relaxed_to_within_0.01_to_0.2_eV_a_cell": 3, "some_with_other_sites_or_bonds (which needn't be the next lowest)": [{"r²SCAN+rVV10_energy_above_this_one_eV_a_cell": 0.11, "added_atoms": "4 Br bonded to 1 In; 3 Br bonded to 1 Ga; 2 Br bonded to 1 Ga and 1 Zn; 2 Br bonded to 2 Zn; 1 Br bonded to 1 In and 1 Zn; 1 Br bonded to 1 In and 1 Zn, with at least one of those over 0.6 Å above it; 1 Br bonded to 2 Ga. Broken bonds of the surface's own: 2. New ones: 1."}, {"r²SCAN+rVV10_energy_above_this_one_eV_a_cell": 2.11, "added_atoms": "3 Br bonded to 1 Ga; 3 Br bonded to 1 Ga and 1 Zn; 3 Br bonded to 1 In and 1 Zn; 2 Br bonded to 1 Ga and 1 In; 1 Br bonded to 1 In; 1 Br bonded to 1 Zn; 1 Br bonded to 2 Ga. Broken bonds of the surface's own: 0. New ones: 4."}]}, "structure": {"about": "Relaxed in r²SCAN+rVV10, in Cartesian Å, and without its 51 deepest atoms.", "cell": [[10.829, 0.0, 0.0], [0.318, 10.751, 0.0], [0.0, 0.0, 31.0]], "added": ["Br 1.27 10.54 17.66", "Br 8.32 9.91 17.07", "Br 4.27 1.41 16.12", "Br 4.23 8.49 15.84", "Br 0.31 7.32 14.94", "Br 0.49 2.88 14.70", "Br 7.33 1.89 14.16", "Br 7.45 8.31 13.63", "Br 3.93 3.31 12.98", "Br 8.51 5.35 12.35", "Br 3.26 7.47 12.17", "Br 1.52 0.77 11.52", "Br 10.48 8.53 11.20", "Br 1.02 4.61 11.02"], "others": ["Ga 2.93 10.45 16.13", "In 9.63 9.26 15.10", "O 2.32 10.50 14.40", "Ga 0.65 0.82 13.76", "Zn 5.11 1.21 13.73", "O 10.22 10.65 13.71", "Zn 3.63 9.39 13.50", "O 5.08 10.38 12.68", "Zn 8.64 0.62 12.45", "Ga 6.49 9.55 11.83", "O 9.42 2.03 11.41", "O 7.66 10.75 11.14", "Ga 8.30 3.47 11.12", "O 6.56 2.93 10.89", "Ga 4.73 3.28 10.78", "O 6.02 8.49 10.36", "Zn 4.03 8.69 10.21", "O 4.41 1.69 9.88", "In 10.61 2.02 9.71", "In 6.55 1.25 9.62", "O 4.34 4.62 9.62", "O 8.96 3.43 9.32", "O 3.13 10.11 9.28", "In 2.48 5.47 9.21", "O 7.19 5.78 9.18", "Ga 7.06 7.61 9.12", "Ga 10.23 9.26 9.07", "O 3.29 7.36 8.90", "Ga 2.98 1.14 8.83", "O 9.96 0.28 8.56", "O 1.48 2.27 8.52", "Ga 8.70 5.02 8.45", "O 8.72 8.30 8.39", "Zn 5.77 4.59 8.29", "O 10.43 5.53 8.15"]}, "run_times": ["r²SCAN+rVV10 relaxation of the starting surface in our DFT code, with other functionals' single points (93 atoms): 1,005 s on 16 vCPUs (Intel Xeon).", "r²SCAN+rVV10 relaxations of a gas in our DFT code, with other functionals' single points, 7 runs (2 to 4 atoms): 99 to 800 s each on 8 vCPUs (AMD EPYC, Intel Xeon).", "relaxations with the treatment undone, on the learned potential PET-MAD-S (1.6): 123 s on 16 vCPUs (Intel Xeon 6975P-C).", "HSE06 single points in our DFT code, from r²SCAN+rVV10's states (93 atoms): 36 s on one H200.", "basin hopping on the learned potentials PET-MAD-XS and PET-MAD-S (1.6), 2 runs (100 atoms): 1,710 to 3,006 s each on 16 vCPUs (AMD EPYC, Intel Xeon).", "random changes to structures, with no calculation: 8 s on 4 vCPUs (AMD EPYC).", "relaxations with a learned potential, and not DFT, 3 runs (100 atoms): 2 to 26 s each on one shared H100.", "r²SCAN+rVV10 relaxations of a coverage's candidates in our DFT code, with other functionals' single points (100 atoms): 4,850 s on 16 vCPUs (Intel Xeon).", "r²SCAN+rVV10 relaxations of the surfaces that products leave behind, in our DFT code, with other functionals' single points (96 atoms): 5,264 s on 16 vCPUs (Intel Xeon).", "HSE06 single points in our DFT code, from r²SCAN+rVV10's states (97 atoms): 4,931 s on 32 vCPUs (AMD EPYC 9755)."]}